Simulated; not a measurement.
{"formula": "Mg2Si", "space_group": "Fm-3m", "property": "the electronic and static permittivities, Born charges and optical vibrations at Γ", "method": {"name": "the dielectric response, starting from the crystal as relaxed in LDA", "program": "our DFT code", "run_in": "LDA", "as_run": ["Our DFT code calculated the response to a field and the vibrations at Γ by perturbation theory in LDA, for the relaxed crystal. The k-mesh may be coarse for the vibrations. It wasn't refined further, since a small error in their forces would change the static permittivity by under 4%."], "by_quantity": ["birefringence: LDA, of the electrons alone, at long wavelengths; in size", "refractive index: LDA, of the electrons alone, at long wavelengths"], "in_general": "Perturbation theory gives the electronic permittivity and, except in most magnets, the Born charges. Where it can't take the ground state's functional, another stands in. Harmonic vibrations give the ions' part. Against measurements, r²SCAN's electronic permittivity was typically 5% off (HSE06's 2%), at worst 31% high or 66% low, and the top frequency 3%. Across 120 crystals, r²SCAN's static permittivity was typically 4% off below 20, and 21% above. Our DFT code gives the electrons' response and force constants. A repeat uses VASP. Our own scripts take slopes where runs give only forces or Berry phases, impose symmetry and sum rules, find the modes, and apply Gonze and Lee's formulas."}, "notes": ["Our DFT code calculated the response to a field and the vibrations at Γ by perturbation theory in LDA, for the relaxed crystal. The k-mesh may be coarse for the vibrations. It wasn't refined further, since a small error in their forces would change the static permittivity by under 4%."], "values": {"electronic_permittivity": 15.49, "static_permittivity": 22.8, "refractive_index": 3.936, "birefringence": 0, "lowest_optical_vibration_at_Γ_in_cm⁻¹": 264, "highest_vibration_at_Γ_without_the_longitudinal_shift_in_cm⁻¹": 287, "highest_vibration_at_Γ_with_the_longitudinal_shift_in_cm⁻¹": 348}, "structure": {"cell": {"a": 6.26}, "sites": [["Mg", "8c", 0.25, 0.25, 0.25], ["Si", "4a", 0, 0, 0]], "relaxed_in": "LDA", "starting_structure": "a measured one from the Crystallography Open Database"}, "notes_on_the_results": {"notes": ["Electronic permittivity ε∞, with the ions held: 15.49. Well below the gap and above the vibrations, the mean gives a refractive index of 3.936.", "Born charges in e, as means over directions: Mg +1.83, Si −3.65.", "Static permittivity, with the ions free and the cell held: 22.8. The ions' part comes from the vibration at 287 cm⁻¹, whose kinetic energy is 63% Si and 37% Mg.", "Optical vibrations at Γ, without the longitudinal shift, in cm⁻¹: 264 (×3), 287* (×3). Those marked * are infrared-active. The lowest one's kinetic energy is 100% Mg, and the highest one's 63% Si and 37% Mg. With the field that a long polar wave brings, the highest frequency in any direction is 348 cm⁻¹."]}, "run_times": {"this_calculation": ["Our DFT code, LDA DFPT Γ-point phonons, permittivity and Born charges with their ground state (3 atoms, 6×6×6 k-mesh, 8×8×8 k-mesh for the field's response in a reduced basis): 9 s on 4 vCPUs (Intel Xeon)."]}}